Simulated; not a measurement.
{"formula": "KMgRhCl6", "space_group": "P312", "property": "electric field gradients and quadrupole couplings", "method": {"name": "r²SCAN+rVV10", "program": "dft", "known_error": "In our tests on 74 crystals, 83 quadrupole couplings of various elements lay typically 10% from the measured ones, and within 25% four times in five, though small ones can be far off."}, "notes": ["The gradients are for atoms at rest. Vzz is the tensor's principal value of largest size. A coupling is the size of eQVzz/h, for the isotope's tabulated quadrupole moment Q (Stone, IAEA, INDC(NDS)-0833, 2021).", "The remaining notes are on the crystal's structure and ground state.", "In our tests on compounds of Rh, Ir, Pd, Pt or Au with oxygen or a halogen, the gap in r²SCAN+rVV10 was typically 30 to 50% narrower than HSE06's, which may itself be too wide."], "values": {"sites": {"K": {"Vzz_1e21_V_per_m2": -1.54, "asymmetry": 0.0, "isotope": "39K", "quadrupole_coupling_size_MHz": 2.24, "highest_NQR_line_MHz": 1.12}, "Mg": {"Vzz_1e21_V_per_m2": 0.3, "asymmetry": 0.0, "isotope": "25Mg", "quadrupole_coupling_size_MHz": 1.45, "highest_NQR_line_MHz": 0.436}, "Rh": {"Vzz_1e21_V_per_m2": 0.68, "asymmetry": 0.0}, "Cl": {"Vzz_1e21_V_per_m2": 17.4, "asymmetry": 0.5, "Vzz_axis": "towards a neighbouring Rh", "isotope": "35Cl", "quadrupole_coupling_size_MHz": 34.4, "highest_NQR_line_MHz": 17.9}}}, "structure": {"cell": {"a": 6.245, "c": 6.876}, "sites": [["K", "1a", 0, 0, 0], ["Mg", "1d", "1/3", "2/3", 0.5], ["Rh", "1f", "2/3", "1/3", 0.5], ["Cl", "6l", 0.3708, 0.0166, 0.3019]], "relaxed_in": "r²SCAN+rVV10", "starting_structure": "a calculated one from the Alexandria database"}, "ground_state": {"method": "r²SCAN+rVV10", "program": "dft", "energy_above_hull_meV_per_atom": 25, "magnetic_order": "none"}, "notes_on_the_results": {"notes": ["By Löwdin's projections, Cl's p orbital along the axis of Vzz holds 1.64 electrons, and the two across it 1.95 each on average. These counts move charge from anions to cations, so they compare only between sites with like neighbours, and to about 0.03 electron. In our tests such counts followed large changes of a gradient, but not always those of about 10%."]}, "run_times": {"this_property": ["r²SCAN+rVV10 single point with electric field gradients (9 atoms, 192 k-points): 18 s on 4 vCPUs (Intel Xeon).", "r²SCAN+rVV10 single point (9 atoms, 192 k-points): 22 s on 4 vCPUs (Intel Xeon).", "Together these used 2.7 vCPU-minutes."]}}